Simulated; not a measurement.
{"formula": "Li2ZrGeTe4", "space_group": "P2/m", "property": "electric field gradients and quadrupole couplings", "method": {"name": "r²SCAN+rVV10", "program": "dft", "known_error": "In our tests on 74 crystals, 83 quadrupole couplings of various elements lay typically 10% from the measured ones, and within 25% four times in five, though small ones can be far off."}, "notes": ["The gradients are for atoms at rest. Vzz is the tensor's principal value of largest size. A coupling is the size of eQVzz/h, for the isotope's tabulated quadrupole moment Q (Stone, IAEA, INDC(NDS)-0833, 2021). A site's number counts its element's sites in the structure's order.", "Spin–orbit coupling is left out, which can move the gradients at and beside Te. In our tests it moved some heavy elements' by next to nothing, and Bi's in Bi₂Se₃ by over half."], "caution": "Some of these results are doubtful; see the notes after them.", "values": {"sites": {"Li1": {"Vzz_1e21_V_per_m2": 0.03}, "Li2": {"Vzz_1e21_V_per_m2": -0.04}, "Zr": {"Vzz_1e21_V_per_m2": -4.37, "asymmetry": 0.38, "isotope": "91Zr", "quadrupole_coupling_size_MHz": 18.6, "highest_NQR_line_MHz": 5.43}, "Ge": {"Vzz_1e21_V_per_m2": 1.87, "asymmetry": 0.18, "isotope": "73Ge", "quadrupole_coupling_size_MHz": 8.85, "highest_NQR_line_MHz": 1.47}, "Te1": {"Vzz_1e21_V_per_m2": 7.3, "asymmetry": 0.5}, "Te2": {"Vzz_1e21_V_per_m2": -12.0, "asymmetry": 0.1}}}, "structure": {"cell": {"a": 7.216, "b": 4.154, "c": 7.304, "beta": 108.73}, "sites": [["Li", "1a", 0, 0, 0], ["Li", "1f", 0, 0.5, 0.5], ["Zr", "1e", 0.5, 0.5, 0], ["Ge", "1g", 0.5, 0, 0.5], ["Te", "2m", 0.2587, 0, 0.7532], ["Te", "2n", 0.2569, 0.5, 0.2473]], "relaxed_in": "r²SCAN+rVV10", "starting_structure": "a calculated one from the Alexandria database"}, "ground_state": {"method": "r²SCAN+rVV10", "program": "dft", "energy_above_hull_meV_per_atom": 45, "magnetic_order": "none"}, "notes_on_the_results": {"notes": ["At Zr, Ge, Te1 and Te2, a coarser mesh of k-points may change the gradient by up to a quarter, or by 0.04 × 10²¹ V/m² where it is small.", "At Li1 the asymmetry comes out as 0.39, with Vzz towards a neighbouring Te, and 7Li's coupling and highest NQR line as 0.031 and 0.016 MHz. Only Vzz is given as a value, and it shows only that the gradient is near zero, since in a metal so small a one may be mostly the k-mesh's noise.", "At Li2 the asymmetry comes out as 0.35, with Vzz towards a neighbouring Te, and 7Li's coupling and highest NQR line as 0.034 and 0.017 MHz. Only Vzz is given as a value, and it shows only that the gradient is near zero, since in a metal so small a one may be mostly the k-mesh's noise.", "The remaining notes are on the crystal's structure and ground state.", "The ground state's bands, in r²SCAN+rVV10, touch or overlap only slightly, and that functional can close a real gap."]}, "run_times": {"this_property": ["r²SCAN+rVV10 single point with electric field gradients, 2 runs (8 atoms): 29 s (1,936 k-points) and 32 s (972 k-points) on 16 vCPUs (Intel Xeon)."]}}